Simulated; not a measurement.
{"material": "P4/mmm FePt(100) on R-3m SrSn₂As₂(0001)", "family": "joints between two conductors", "design": {"substrate": "SrSn2As2", "film": "FePt", "fit": 1}, "method": "One abrupt interface between two stoichiometric slabs in vacuum, at 0 K, with the film strained to the substrate. Indices are on the axes of each space group's standard setting. Each crystal was relaxed beforehand in r²SCAN+rVV10 in VASP. The learned potential PET-MAD ranked its faces and endings, and with D3 chose the arrangement, and but for magnetic metals and some other magnets set the film's thinning and inner displacements and each slab's far face, which DFT holds as they are. r²SCAN+rVV10 in our DFT code (PAW, 480 eV, dipole correction) relaxed up to 6 Å on each side of the interface, and the same atoms of each slab alone, for up to three pairs of endings. The values are those of the pair with the highest work of separation less the cost of its two cuts, which is the potential's less what the bare slabs gain in DFT.", "check_against_measurements": {"summary": "The works were compared with published values for 30 pairs. The 6 pairs of solid elements, whose values rest on estimated surface energies, were 0.27 J/m² off (root mean square), but the 24 of a metal on a carbide, nitride or boride, mostly measured as liquid drops and then raised by 28% (the median by which the solid metals' calculated surface energies exceed their liquids' measured surface tensions), were 1.3 J/m² too high on average, and their differences hardly beat predicting none (1.15 against 1.26 J/m²). The work functions of 41 faces, nearly all of elements, were 0.31 eV off, and 0.11 eV too low on average. Works between other compounds, and the distance, are unchecked. About a fifth of the library was added after this comparison: most of its magnets, ordered alloys and semimetals, every crystal of over 24 atoms, and those with Pr, Nd or a noble gas.", "properties": {"work of separation": {"bar": "missed, with an error in a change of 1.18 J/m², against a bar of 0.45 and 1.44 for predicting no change", "least_change_taken_as_resolved": "1.45 J/m²"}, "contact potential": {"bar": "missed, with an error in a change of 0.41 eV, against a bar of 0.30 and 0.82 for predicting no change", "least_change_taken_as_resolved": "0.45 eV"}}}, "warnings": ["Nothing tests how far the two crystals would react in time, or whether this interface could be grown. Other faces, endings or oxygen contents can give very different values."], "caution": "Some of these results are doubtful; see the notes after them.", "substrate": {"formula": "SrSn2As2", "space_group": "R-3m", "lattice_lengths_A": [4.23, 4.23, 26.685], "face": "(0001)", "cells_in_the_ending": 1, "outer_planes_before_relaxing": "Sn, As at 1.4 Å", "on_the_relaxed_bare_face": "each element's outermost atom lies at a depth of 0.0 Å for Sn, 1.4 Å for As and 3.4 Å for Sr", "bare_work_function_eV": 3.76}, "film": {"formula": "FePt", "space_group": "P4/mmm", "lattice_lengths_A": [2.727, 2.727, 3.709], "face": "(100)", "cells_in_the_ending": 1, "outer_planes_before_relaxing": "Pt, Fe at 1.4 Å, Pt at 2.7 Å", "on_the_relaxed_bare_face": "each element's outermost atom lies at a depth of 0.0 Å for Pt and 1.2 Å for Fe", "note": "The lattice lengths are the unstrained crystal's, and the bare levels the strained film's.", "bare_work_function_eV": 4.63}, "fit": "6 cells of FePt(100) on 4 of SrSn₂As₂(0001), with [001] along [10-10], in 62.0 Å² and 100 atoms; the film is strained by +3.4% and −1.2% in the plane and −1.2% along its normal", "values": {"work_of_separation_J_per_m2": 2.12, "shortest_distance_across_A": 2.62, "contact_potential_eV": 0.87}, "standard_errors": {"contact_potential_eV": 0.23}, "definitions": {"work_of_separation_J_per_m2": "The energy to part the interface into two relaxed slabs, with the film still strained.", "shortest_distance_across_A": "The shortest distance between an atom of the substrate and one of the film.", "contact_potential_eV": "The film's work function less the substrate's, on the bare faces that join.", "standard_errors": "Rough allowances for tied endings, a field in a slab, charge in r²SCAN's bands or a semimetal's gap on the k-mesh. They aren't statistical, and leave out the method's own error."}, "search": ["the learned potential PET-MAD, with D3's dispersion, relaxed 32 placings of 2 pairs of endings, and has a work of separation of 2.24 J/m² for this one", "SrSn₂As₂ ends, before relaxing and in one cell of its face, in Sn, As at 1.4 Å", "FePt ends, before relaxing and in one cell of its face, in Pt, Fe at 1.4 Å, Pt at 2.7 Å", "FePt's (100) is (110) on the fcc-like axes that are often used for it", "the potential has no spin, and was given Cr in place of Fe", "in the search, ferromagnetic FePt kept its bulk's structure throughout"], "other_endings": ["in the same DFT with FePt ending in Fe, Pt at 1.4 Å, Fe at 2.7 Å, which ranks 0.87 J/m² behind: contact potential +0.21 eV and work of separation 0.92 J/m², with a bare work function of 3.97 eV for FePt and Fe–As nearest across (its joined cell's furthest atom, of Sn, moved 1.31 Å; less sure, for a rearranged joined cell)"], "bonding": "shortest distance across 2.62 Å (Pt–Sn, the film's atom first); contacts within 1.17 times their covalent radii and 0.7 Å of both atoms' shortest: Pt–Sn 19.4 per nm² at 2.62–2.98 Å, Fe–Sn 3.2 per nm² at 3.05–3.09 Å", "structure": {"cell_A": [[0.0, 7.326, 0.0], [-8.46, 0.0, 0.0], [0.0, 0.0, 43.2]], "symbols": "Sn As Sr As Sn Sn As Sr As Sn Sn As Sr As Sn Sn As Sr As Sn Sn As Sr As Sn Sn As Sr As Sn Sn As Sr As Sn Sn As Sr As Sn Fe Pt Fe Pt Fe Pt Fe Pt Fe Pt Fe Pt Fe Pt Fe Pt Fe Pt Fe Pt Fe Pt Fe Pt Fe Pt Fe Pt Fe Pt Fe Pt Fe Pt Fe Pt Fe Pt Fe Pt Fe Pt Fe Pt Fe Pt Fe Pt Fe Pt Fe Pt Fe Pt Fe Pt Fe Pt Fe Pt", "substrate_atoms": 40, "positions_from_the_learned_potential_A": [[-4.23, 2.44, 6.75], [-4.23, 0.0, 8.14], [-2.12, 1.22, 10.07], [-4.23, 2.44, 12.04], [-2.11, 3.66, 13.4], [-2.11, 1.22, 15.63], [-4.23, 2.44, 16.99], [-4.21, 0.01, 18.99], [-2.1, 1.23, 20.93], [-4.18, 1.24, 22.66], [-6.35, 6.11, 6.75], [-6.34, 3.67, 8.14], [-4.23, 4.89, 10.07], [-6.34, 6.11, 12.04], [-4.23, 7.33, 13.4], [-4.23, 4.88, 15.63], [-6.34, 6.11, 16.99], [-6.37, 3.67, 18.99], [-4.29, 4.9, 20.84], [-6.39, 4.91, 22.64], [-0.0, 2.44, 6.75], [-0.0, 0.0, 8.14], [-6.35, 1.22, 10.07], [-8.46, 2.44, 12.04], [-6.34, 3.66, 13.4], [-6.34, 1.22, 15.63], [-8.46, 2.44, 16.99], [-8.45, 0.0, 19.0], [-6.27, 1.22, 20.86], [-8.37, 1.25, 22.46], [-2.12, 6.11, 6.75], [-2.12, 3.67, 8.14], [-0.0, 4.89, 10.07], [-2.11, 6.11, 12.04], [-0.0, 7.33, 13.4], [-8.46, 4.88, 15.63], [-2.11, 6.11, 16.99], [-2.14, 3.67, 18.99], [-0.03, 4.89, 20.94], [-2.21, 4.91, 22.47], [-3.92, 1.24, 36.45], [-5.33, 3.07, 35.1], [-3.92, 1.24, 33.76], [-5.33, 3.07, 32.41], [-3.92, 1.24, 31.06], [-5.33, 3.07, 29.71], [-3.92, 1.24, 28.37], [-5.33, 3.07, 27.02], [-3.92, 1.24, 25.67], [-5.33, 3.07, 24.32], [-3.92, 4.9, 36.45], [-5.33, 6.74, 35.1], [-3.92, 4.9, 33.76], [-5.33, 6.74, 32.41], [-3.92, 4.9, 31.06], [-5.33, 6.74, 29.71], [-3.92, 4.9, 28.37], [-5.33, 6.74, 27.02], [-3.92, 4.9, 25.67], [-5.33, 6.74, 24.32], [-6.74, 1.24, 36.45], [-8.15, 3.07, 35.1], [-6.74, 1.24, 33.76], [-8.15, 3.07, 32.41], [-6.74, 1.24, 31.06], [-8.15, 3.07, 29.71], [-6.74, 1.24, 28.37], [-8.15, 3.07, 27.02], [-6.74, 1.24, 25.67], [-8.15, 3.07, 24.32], [-6.74, 4.9, 36.45], [-8.15, 6.74, 35.1], [-6.74, 4.9, 33.76], [-8.15, 6.74, 32.41], [-6.74, 4.9, 31.06], [-8.15, 6.74, 29.71], [-6.74, 4.9, 28.37], [-8.15, 6.74, 27.02], [-6.74, 4.9, 25.67], [-8.15, 6.74, 24.32], [-1.1, 1.24, 36.45], [-2.51, 3.07, 35.1], [-1.1, 1.24, 33.76], [-2.51, 3.07, 32.41], [-1.1, 1.24, 31.06], [-2.51, 3.07, 29.71], [-1.1, 1.24, 28.37], [-2.51, 3.07, 27.02], [-1.1, 1.24, 25.67], [-2.51, 3.07, 24.32], [-1.1, 4.9, 36.45], [-2.51, 6.74, 35.1], [-1.1, 4.9, 33.76], [-2.51, 6.74, 32.41], [-1.1, 4.9, 31.06], [-2.51, 6.74, 29.71], [-1.1, 4.9, 28.37], [-2.51, 6.74, 27.02], [-1.1, 4.9, 25.67], [-2.51, 6.74, 24.32]], "relaxed_positions_A": [[-4.23, 2.44, 6.75], [-4.23, 0.0, 8.14], [-2.12, 1.22, 10.07], [-4.23, 2.44, 12.04], [-2.11, 3.66, 13.4], [-2.11, 1.22, 15.63], [-4.23, 2.44, 16.99], [-4.22, 0.01, 19.01], [-2.12, 1.21, 20.96], [-4.23, 1.23, 22.63], [-6.35, 6.11, 6.75], [-6.34, 3.67, 8.14], [-4.23, 4.89, 10.07], [-6.34, 6.11, 12.04], [-4.23, 7.33, 13.4], [-4.23, 4.88, 15.63], [-6.34, 6.11, 16.99], [-6.36, 3.67, 19.02], [-4.28, 4.9, 20.85], [-6.34, 4.89, 22.63], [-0.0, 2.44, 6.75], [-0.0, 0.0, 8.14], [-6.35, 1.22, 10.07], [-8.46, 2.44, 12.04], [-6.34, 3.66, 13.4], [-6.34, 1.22, 15.63], [-8.46, 2.44, 16.99], [-8.45, -0.01, 19.04], [-6.29, 1.23, 20.85], [-8.39, 1.25, 22.51], [-2.12, 6.11, 6.75], [-2.12, 3.67, 8.14], [-0.0, 4.89, 10.07], [-2.11, 6.11, 12.04], [0.0, 7.33, 13.4], [-8.46, 4.88, 15.63], [-2.11, 6.11, 16.99], [-2.13, 3.66, 19.04], [-0.01, 4.88, 20.98], [-2.2, 4.91, 22.54], [-3.92, 1.23, 36.45], [-5.33, 3.06, 35.11], [-3.92, 1.23, 33.76], [-5.33, 3.06, 32.41], [-3.92, 1.23, 31.06], [-5.33, 3.06, 29.72], [-3.93, 1.23, 28.41], [-5.33, 3.08, 27.02], [-3.96, 1.23, 25.71], [-5.33, 3.04, 24.3], [-3.92, 4.89, 36.45], [-5.33, 6.73, 35.11], [-3.92, 4.89, 33.76], [-5.33, 6.73, 32.41], [-3.92, 4.89, 31.06], [-5.33, 6.73, 29.72], [-3.89, 4.89, 28.34], [-5.33, 6.7, 27.02], [-3.8, 4.89, 25.52], [-5.34, 6.74, 24.3], [-6.74, 1.23, 36.45], [-8.15, 3.06, 35.11], [-6.74, 1.23, 33.76], [-8.15, 3.06, 32.41], [-6.74, 1.23, 31.06], [-8.15, 3.06, 29.72], [-6.77, 1.23, 28.33], [-8.16, 3.15, 27.0], [-6.86, 1.23, 25.57], [-8.16, 3.19, 24.26], [-6.74, 4.89, 36.45], [-8.15, 6.73, 35.11], [-6.74, 4.89, 33.76], [-8.15, 6.73, 32.41], [-6.74, 4.89, 31.06], [-8.15, 6.73, 29.72], [-6.73, 4.9, 28.44], [-8.16, 6.64, 27.0], [-6.69, 4.89, 25.66], [-8.16, 6.59, 24.25], [-1.1, 1.23, 36.45], [-2.51, 3.06, 35.11], [-1.1, 1.23, 33.76], [-2.51, 3.06, 32.41], [-1.1, 1.23, 31.06], [-2.51, 3.06, 29.72], [-1.06, 1.23, 28.37], [-2.5, 3.01, 27.0], [-0.94, 1.23, 25.62], [-2.5, 2.91, 24.25], [-1.1, 4.89, 36.45], [-2.51, 6.73, 35.11], [-1.1, 4.89, 33.76], [-2.51, 6.73, 32.41], [-1.1, 4.89, 31.06], [-2.51, 6.73, 29.72], [-1.14, 4.89, 28.39], [-2.5, 6.78, 27.0], [-1.26, 4.89, 25.59], [-2.5, 6.88, 24.26]], "largest_force_eV_per_A": 0.07}, "notes_on_the_results": {"warnings": ["SrSn₂As₂ has few states at its Fermi level, which its faces, strain or doping can therefore move, and it's calculated without spin–orbit coupling. On this k-mesh its slab shows a gap of 0.46 eV, within which that level is unsure, and the standard errors allow half of it.", "The joined cell has rearranged, moving an atom of Sn in SrSn₂As₂ by 1.3 Å, and another search could end elsewhere."]}, "run_times": ["structure search with the learned potential PET-MAD and D3 (100 atoms): 215 s on 16 vCPUs (AMD EPYC).", "r²SCAN+rVV10 relaxation of a slab in our DFT code, 6 runs (40 to 100 atoms): 39 to 2,228 s each on 16 vCPUs (AMD EPYC, Intel Xeon).", "r²SCAN+rVV10 single point of a slab in our DFT code, 2 runs (100 atoms): 598 to 636 s each on 60 vCPUs (Intel Xeon).", "r²SCAN+rVV10 single point of a slab in our DFT code, 3 runs (40 to 60 atoms): 67 to 183 s each on 16 vCPUs (AMD EPYC)."]}